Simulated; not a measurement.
{"material": "amorphous Y₀.₈Al₀.₂O₁.₅ on GaN", "family": "amorphous insulators on GaN and silicon carbide", "design": {"channel": "GaN", "host": "Y", "guest": "Al", "share": 0.2, "nitrogen": 0}, "what": "one periodic stack of amorphous Y₀.₈Al₀.₂O₁.₅ and GaN(0001), with two interfaces", "formula": "Al9Ga120Y35H18N120O75", "method": "Quenched from the melt with the learned potential PET-MAD, and partly relaxed in r²SCAN with the channel's inner planes held. The barriers use this stack's line-up, HSE06 edges for the channel, and dielectric-dependent PBE0 edges for the vibrating glass. The channel is two mirrored halves, whose backs are capped with hydrogen and face each other across a gap.", "check_against_measurements": {"summary": "Barriers for holes were compared with 18 photoemission values from three groups, mostly of simple oxides on GaN. A change of insulator within one group's values was 0.63 eV off, against 1.03 eV for predicting no change, but among the metal oxides alone it was hardly better than predicting no change. Barriers for electrons failed the same check (1.6 eV off, no better than no change), and oxynitrides, the interface's own dipole and the other properties are unchecked.", "properties": {"barrier for holes": {"bar": "missed, with an error in a change of 0.63 eV, where 0.5 was allowed and predicting no change gives 1.03", "least_change_taken_as_resolved": "0.65 eV"}}, "failed": {"barrier for electrons": "an error in a change of 1.63 eV, against a bar of 0.50 and 1.60 for predicting no change"}}, "known_limit": "Against 12 measured cases on GaN and SiC, ten of this method's conduction edges were within about 0.8 eV, as often high as low. MgO's was about 3 eV too low, and that of an oxide of Al and Ti 1.5 eV too high. So a change in the barrier for electrons between insulators was no better than predicting none.", "caveats": ["By our own rule, a cell is partly crystallised if its cations' strongest Bragg peak is over half a perfect crystal's. Glassy ones have 0.15 to 0.4 of it, and some lie between.", "The hybrid's gaps of these glasses can miss those of real films by about 2 eV either way. Silica's is 9.9 eV against a measured 8.9 (Afanas'ev and Stesmans, 2000), and MgO's barriers on GaN are 2.3 eV for holes and 0.1 for electrons, against a measured 1.2 and 2.8 (Supardan and colleagues, 2019)."], "quench_ps": 13.8, "partly_crystallised": false, "strongest_bragg_peak_of_the_cations": 0.362, "barriers_ev": {"electrons": 1.724, "holes": 1.213}, "r2scan_gap_at_one_k_point_ev": 2.378, "largest_force_left_ev_angstrom": 0.431, "structure_from_learned_potential": {"lattice_angstrom": [[9.567, 5.524, 0.0], [-9.567, 5.524, 0.0], [0.0, 0.0, 46.322]], "sites_fractional": [["Ga", 0.9982, 0.4983, 0.6017], ["Ga", 0.1526, 0.8256, 0.6036], ["Ga", 0.9955, 0.0083, 0.6051], ["Ga", 0.1613, 0.3334, 0.6051], ["Ga", 0.3286, 0.6663, 0.6063], ["Ga", 0.3329, 0.162, 0.6057], ["Ga", 0.4839, 0.4889, 0.6064], ["Ga", 0.6648, 0.8336, 0.6099], ["Ga", 0.4901, 0.9935, 0.6079], ["Ga", 0.6665, 0.343, 0.6047], ["Ga", 0.8264, 0.6698, 0.6074], ["Ga", 0.8211, 0.1657, 0.6055], ["N", 0.1657, 0.6661, 0.5903], ["N", 0.326, 0.9921, 0.5918], ["N", 0.1677, 0.1698, 0.5924], ["N", 0.3248, 0.4993, 0.5918], ["N", 0.4977, 0.8317, 0.5937], ["N", 0.4953, 0.3302, 0.5911], ["N", 0.6557, 0.6618, 0.594], ["N", 0.8248, 0.9998, 0.5922], ["N", 0.6554, 0.1661, 0.593], ["N", 0.8342, 0.5078, 0.5912], ["N", 0.9894, 0.8374, 0.5919], ["N", 0.9927, 0.3261, 0.5908], ["Ga", 0.1678, 0.6672, 0.5488], ["Ga", 0.3332, 0.9992, 0.5498], ["Ga", 0.1673, 0.1671, 0.5498], ["Ga", 0.3325, 0.5002, 0.5496], ["Ga", 0.5005, 0.8334, 0.5508], ["Ga", 0.4992, 0.333, 0.5494], ["Ga", 0.6652, 0.6664, 0.551], ["Ga", 0.8314, 0.9992, 0.5501], ["Ga", 0.6647, 0.1662, 0.5502], ["Ga", 0.8332, 0.5017, 0.5492], ["Ga", 0.9979, 0.8336, 0.5497], ["Ga", 0.9992, 0.3315, 0.549], ["N", 0.0, 0.5, 0.5358], ["N", 0.1667, 0.8333, 0.5358], ["N", 0.0, 0.0, 0.5358], ["N", 0.1667, 0.3333, 0.5358], ["N", 0.3333, 0.6667, 0.5358], ["N", 0.3333, 0.1667, 0.5358], ["N", 0.5, 0.5, 0.5358], ["N", 0.6667, 0.8333, 0.5358], ["N", 0.5, 0.0, 0.5358], ["N", 0.6667, 0.3333, 0.5358], ["N", 0.8333, 0.6667, 0.5358], ["N", 0.8333, 0.1667, 0.5358], ["Ga", 0.0, 0.5, 0.4936], ["Ga", 0.1667, 0.8333, 0.4936], ["Ga", 0.0, 0.0, 0.4936], ["Ga", 0.1667, 0.3333, 0.4936], ["Ga", 0.3333, 0.6667, 0.4936], ["Ga", 0.3333, 0.1667, 0.4936], ["Ga", 0.5, 0.5, 0.4936], ["Ga", 0.6667, 0.8333, 0.4936], ["Ga", 0.5, 0.0, 0.4936], ["Ga", 0.6667, 0.3333, 0.4936], ["Ga", 0.8333, 0.6667, 0.4936], ["Ga", 0.8333, 0.1667, 0.4936], ["N", 0.1667, 0.6667, 0.4797], ["N", 0.3333, 1.0, 0.4797], ["N", 0.1667, 0.1667, 0.4797], ["N", 0.3333, 0.5, 0.4797], ["N", 0.5, 0.8333, 0.4797], ["N", 0.5, 0.3333, 0.4797], ["N", 0.6667, 0.6667, 0.4797], ["N", 0.8333, 1.0, 0.4797], ["N", 0.6667, 0.1667, 0.4797], ["N", 0.8333, 0.5, 0.4797], ["N", 0.0, 0.8333, 0.4797], ["N", 1.0, 0.3333, 0.4797], ["Ga", 0.1667, 0.6667, 0.4375], ["Ga", 0.3333, 1.0, 0.4375], ["Ga", 0.1667, 0.1667, 0.4375], ["Ga", 0.3333, 0.5, 0.4375], ["Ga", 0.5, 0.8333, 0.4375], ["Ga", 0.5, 0.3333, 0.4375], ["Ga", 0.6667, 0.6667, 0.4375], ["Ga", 0.8333, 1.0, 0.4375], ["Ga", 0.6667, 0.1667, 0.4375], ["Ga", 0.8333, 0.5, 0.4375], ["Ga", 0.0, 0.8333, 0.4375], ["Ga", 1.0, 0.3333, 0.4375], ["N", 0.0, 0.5, 0.4237], ["N", 0.1667, 0.8333, 0.4237], ["N", 0.0, 0.0, 0.4237], ["N", 0.1667, 0.3333, 0.4237], ["N", 0.3333, 0.6667, 0.4237], ["N", 0.3333, 0.1667, 0.4237], ["N", 0.5, 0.5, 0.4237], ["N", 0.6667, 0.8333, 0.4237], ["N", 0.5, 0.0, 0.4237], ["N", 0.6667, 0.3333, 0.4237], ["N", 0.8333, 0.6667, 0.4237], ["N", 0.8333, 0.1667, 0.4237], ["Ga", 0.0, 0.5, 0.3814], ["Ga", 0.1667, 0.8333, 0.3814], ["Ga", 0.0, 0.0, 0.3814], ["Ga", 0.1667, 0.3333, 0.3814], ["Ga", 0.3333, 0.6667, 0.3814], ["Ga", 0.3333, 0.1667, 0.3814], ["Ga", 0.5, 0.5, 0.3814], ["Ga", 0.6667, 0.8333, 0.3814], ["Ga", 0.5, 0.0, 0.3814], ["Ga", 0.6667, 0.3333, 0.3814], ["Ga", 0.8333, 0.6667, 0.3814], ["Ga", 0.8333, 0.1667, 0.3814], ["N", 0.1667, 0.6667, 0.3676], ["N", 0.3333, 1.0, 0.3676], ["N", 0.1667, 0.1667, 0.3676], ["N", 0.3333, 0.5, 0.3676], ["N", 0.5, 0.8333, 0.3676], ["N", 0.5, 0.3333, 0.3676], ["N", 0.6667, 0.6667, 0.3676], ["N", 0.8333, 1.0, 0.3676], ["N", 0.6667, 0.1667, 0.3676], ["N", 0.8333, 0.5, 0.3676], ["N", 0.0, 0.8333, 0.3676], ["N", 1.0, 0.3333, 0.3676], ["H", 0.3333, 1.0, 0.3456], ["H", 0.1667, 0.1667, 0.3456], ["H", 0.3333, 0.5, 0.3456], ["H", 0.5, 0.8333, 0.3456], ["H", 0.6667, 0.6667, 0.3456], ["H", 0.6667, 0.1667, 0.3456], ["H", 0.8333, 0.5, 0.3456], ["H", 0.0, 0.8333, 0.3456], ["H", 1.0, 0.3333, 0.3456], ["Ga", 0.9967, 0.4912, 0.0021], ["Ga", 0.1745, 0.8434, 0.0024], ["Ga", 0.0036, 0.0, 0.9988], ["Ga", 0.1709, 0.3345, 0.0011], ["Ga", 0.3326, 0.669, 0.9974], ["Ga", 0.3383, 0.1736, 0.9995], ["Ga", 0.5062, 0.5041, 0.0003], ["Ga", 0.6707, 0.8317, 0.0025], ["Ga", 0.506, 0.005, 0.9966], ["Ga", 0.6706, 0.335, 0.9984], ["Ga", 0.8507, 0.6683, 1.0], ["Ga", 0.8368, 0.1649, 0.0023], ["N", 0.1654, 0.6663, 0.0129], ["N", 0.3447, 0.0099, 0.0135], ["N", 0.1692, 0.1671, 0.0137], ["N", 0.3373, 0.5049, 0.0129], ["N", 0.5003, 0.8346, 0.0125], ["N", 0.5047, 0.3366, 0.0136], ["N", 0.6765, 0.6657, 0.0133], ["N", 0.8372, 0.9992, 0.015], ["N", 0.6699, 0.1678, 0.0129], ["N", 0.8344, 0.496, 0.015], ["N", 0.0058, 0.8383, 0.0148], ["N", 0.0042, 0.33, 0.0154], ["Ga", 0.1668, 0.6664, 0.0557], ["Ga", 0.3362, 0.0024, 0.0558], ["Ga", 0.1668, 0.1661, 0.0559], ["Ga", 0.3341, 0.5013, 0.0557], ["Ga", 0.4993, 0.834, 0.0553], ["Ga", 0.5009, 0.3335, 0.0557], ["Ga", 0.6683, 0.666, 0.0559], ["Ga", 0.8345, 0.0, 0.0565], ["Ga", 0.6662, 0.1667, 0.0555], ["Ga", 0.8327, 0.4991, 0.0564], ["Ga", 0.0001, 0.8341, 0.0564], ["Ga", 0.0006, 0.3328, 0.057], ["N", 0.0, 0.5, 0.0699], ["N", 0.1667, 0.8333, 0.0699], ["N", 0.0, 0.0, 0.0699], ["N", 0.1667, 0.3333, 0.0699], ["N", 0.3333, 0.6667, 0.0699], ["N", 0.3333, 0.1667, 0.0699], ["N", 0.5, 0.5, 0.0699], ["N", 0.6667, 0.8333, 0.0699], ["N", 0.5, 0.0, 0.0699], ["N", 0.6667, 0.3333, 0.0699], ["N", 0.8333, 0.6667, 0.0699], ["N", 0.8333, 0.1667, 0.0699], ["Ga", 0.0, 0.5, 0.1121], ["Ga", 0.1667, 0.8333, 0.1121], ["Ga", 0.0, 0.0, 0.1121], ["Ga", 0.1667, 0.3333, 0.1121], ["Ga", 0.3333, 0.6667, 0.1121], ["Ga", 0.3333, 0.1667, 0.1121], ["Ga", 0.5, 0.5, 0.1121], ["Ga", 0.6667, 0.8333, 0.1121], ["Ga", 0.5, 0.0, 0.1121], ["Ga", 0.6667, 0.3333, 0.1121], ["Ga", 0.8333, 0.6667, 0.1121], ["Ga", 0.8333, 0.1667, 0.1121], ["N", 0.1667, 0.6667, 0.126], ["N", 0.3333, 1.0, 0.126], ["N", 0.1667, 0.1667, 0.126], ["N", 0.3333, 0.5, 0.126], ["N", 0.5, 0.8333, 0.126], ["N", 0.5, 0.3333, 0.126], ["N", 0.6667, 0.6667, 0.126], ["N", 0.8333, 1.0, 0.126], ["N", 0.6667, 0.1667, 0.126], ["N", 0.8333, 0.5, 0.126], ["N", 0.0, 0.8333, 0.126], ["N", 1.0, 0.3333, 0.126], ["Ga", 0.1667, 0.6667, 0.1682], ["Ga", 0.3333, 1.0, 0.1682], ["Ga", 0.1667, 0.1667, 0.1682], ["Ga", 0.3333, 0.5, 0.1682], ["Ga", 0.5, 0.8333, 0.1682], ["Ga", 0.5, 0.3333, 0.1682], ["Ga", 0.6667, 0.6667, 0.1682], ["Ga", 0.8333, 1.0, 0.1682], ["Ga", 0.6667, 0.1667, 0.1682], ["Ga", 0.8333, 0.5, 0.1682], ["Ga", 0.0, 0.8333, 0.1682], ["Ga", 1.0, 0.3333, 0.1682], ["N", 0.0, 0.5, 0.182], ["N", 0.1667, 0.8333, 0.182], ["N", 0.0, 0.0, 0.182], ["N", 0.1667, 0.3333, 0.182], ["N", 0.3333, 0.6667, 0.182], ["N", 0.3333, 0.1667, 0.182], ["N", 0.5, 0.5, 0.182], ["N", 0.6667, 0.8333, 0.182], ["N", 0.5, 0.0, 0.182], ["N", 0.6667, 0.3333, 0.182], ["N", 0.8333, 0.6667, 0.182], ["N", 0.8333, 0.1667, 0.182], ["Ga", 0.0, 0.5, 0.2243], ["Ga", 0.1667, 0.8333, 0.2243], ["Ga", 0.0, 0.0, 0.2243], ["Ga", 0.1667, 0.3333, 0.2243], ["Ga", 0.3333, 0.6667, 0.2243], ["Ga", 0.3333, 0.1667, 0.2243], ["Ga", 0.5, 0.5, 0.2243], ["Ga", 0.6667, 0.8333, 0.2243], ["Ga", 0.5, 0.0, 0.2243], ["Ga", 0.6667, 0.3333, 0.2243], ["Ga", 0.8333, 0.6667, 0.2243], ["Ga", 0.8333, 0.1667, 0.2243], ["N", 0.1667, 0.6667, 0.2381], ["N", 0.3333, 1.0, 0.2381], ["N", 0.1667, 0.1667, 0.2381], ["N", 0.3333, 0.5, 0.2381], ["N", 0.5, 0.8333, 0.2381], ["N", 0.5, 0.3333, 0.2381], ["N", 0.6667, 0.6667, 0.2381], ["N", 0.8333, 1.0, 0.2381], ["N", 0.6667, 0.1667, 0.2381], ["N", 0.8333, 0.5, 0.2381], ["N", 0.0, 0.8333, 0.2381], ["N", 1.0, 0.3333, 0.2381], ["H", 0.3333, 1.0, 0.2601], ["H", 0.1667, 0.1667, 0.2601], ["H", 0.3333, 0.5, 0.2601], ["H", 0.5, 0.8333, 0.2601], ["H", 0.6667, 0.6667, 0.2601], ["H", 0.6667, 0.1667, 0.2601], ["H", 0.8333, 0.5, 0.2601], ["H", 0.0, 0.8333, 0.2601], ["H", 1.0, 0.3333, 0.2601], ["O", 0.4812, 0.9817, 0.6491], ["Y", 0.938, 0.585, 0.6689], ["O", 0.2227, 0.5511, 0.8736], ["O", 0.7504, 0.9841, 0.9168], ["O", 0.1349, 0.3694, 0.7821], ["O", 0.0442, 0.3021, 0.8382], ["O", 0.822, 0.7145, 0.9039], ["O", 0.6889, 0.3792, 0.6439], ["O", 0.1061, 0.5228, 0.6948], ["O", 0.7681, 0.4888, 0.7007], ["O", 0.068, 0.8414, 0.7682], ["O", 0.4997, 0.8373, 0.8879], ["O", 0.9281, 0.5327, 0.8629], ["Y", 0.1506, 0.3309, 0.8826], ["Y", 0.0917, 0.0167, 0.7393], ["Y", 0.7585, 0.9617, 0.8703], ["O", 0.2316, 0.2593, 0.7274], ["O", 0.8562, 0.886, 0.7188], ["Y", 0.9093, 0.2186, 0.7918], ["O", 0.3252, 0.0784, 0.7546], ["O", 0.1751, 0.3402, 0.9592], ["Y", 0.7058, 0.5435, 0.937], ["O", 0.2501, 0.2226, 0.8579], ["O", 0.8643, 0.1617, 0.962], ["Y", 0.924, 0.8751, 0.6756], ["Y", 0.5959, 0.572, 0.8023], ["Y", 0.7882, 0.3838, 0.7376], ["Y", 0.4682, 0.9957, 0.8616], ["O", 0.8149, 0.6739, 0.6485], ["O", 0.9808, 0.3077, 0.9095], ["O", 0.4749, 0.2902, 0.6941], ["Y", 0.2639, 0.9493, 0.7985], ["Al", 0.9766, 0.6772, 0.7867], ["O", 0.6676, 0.093, 0.7712], ["Al", 0.1287, 0.0217, 0.8552], ["O", 0.2542, 0.5932, 0.746], ["O", 0.5951, 0.8851, 0.7229], ["Y", 0.2503, 0.6046, 0.7913], ["O", 0.1178, 0.6957, 0.8096], ["Y", 0.2704, 0.242, 0.6737], ["O", 0.9888, 0.9951, 0.9593], ["Y", 0.2137, 0.286, 0.8149], ["O", 0.571, 0.4466, 0.8434], ["Al", 0.3391, 0.3596, 0.9461], ["O", 0.4447, 0.1128, 0.9013], ["O", 0.1039, 0.7849, 0.6416], ["Y", 0.5704, 0.904, 0.7987], ["Y", 0.4797, 0.002, 0.7376], ["O", 0.3308, 0.2034, 0.9594], ["Y", 0.1269, 0.3808, 0.7318], ["O", 0.5324, 0.5139, 0.7584], ["Y", 0.4597, 0.3042, 0.8782], ["Y", 0.4992, 0.7903, 0.6772], ["O", 0.9123, 0.2858, 0.7462], ["Y", 0.1384, 0.7041, 0.8582], ["O", 0.6909, 0.1426, 0.876], ["O", 0.9427, 0.0564, 0.7689], ["O", 0.2604, 0.9587, 0.8507], ["O", 0.896, 0.6498, 0.9622], ["Al", 0.1585, 0.5047, 0.6597], ["O", 0.397, 0.7927, 0.8321], ["O", 0.1124, 0.0111, 0.8978], ["O", 0.9648, 0.5643, 0.7589], ["Y", 0.2539, 0.9286, 0.6701], ["Y", 0.521, 0.8376, 0.935], ["O", 0.7669, 0.0266, 0.822], ["Al", 0.9642, 0.1844, 0.6596], ["O", 0.3449, 0.8624, 0.7041], ["O", 0.4287, 0.4286, 0.6438], ["O", 0.136, 0.3347, 0.649], ["O", 0.9968, 0.8084, 0.8572], ["O", 0.0159, 0.4869, 0.6405], ["Y", 0.6419, 0.7206, 0.7359], ["O", 0.7903, 0.3097, 0.8125], ["O", 0.316, 0.6469, 0.6473], ["Y", 0.4397, 0.3055, 0.7398], ["O", 0.4983, 0.4999, 0.9597], ["Y", 0.4374, 0.6558, 0.8579], ["O", 0.6647, 0.4017, 0.9011], ["O", 0.6673, 0.1678, 0.7115], ["O", 0.9606, 0.019, 0.8553], ["O", 0.5236, 0.0183, 0.9557], ["Y", 0.6251, 0.1921, 0.6675], ["Al", 0.008, 0.3156, 0.9467], ["Y", 0.1066, 0.6655, 0.9446], ["O", 0.5385, 0.6276, 0.6959], ["O", 0.6645, 0.7834, 0.7836], ["Al", 0.8369, 0.9921, 0.9484], ["O", 0.1946, 0.8672, 0.9634], ["Al", 0.9974, 0.8291, 0.8954], ["O", 0.3284, 0.1273, 0.6446], ["Y", 0.7814, 0.6099, 0.8596], ["O", 0.1352, 0.0504, 0.8132], ["O", 0.9949, 0.0526, 0.6446], ["Y", 0.8883, 0.9104, 0.81], ["Y", 0.257, 0.022, 0.9303], ["O", 0.6706, 0.7472, 0.8473], ["O", 0.3211, 0.6865, 0.9574], ["O", 0.9774, 0.182, 0.6966], ["Y", 0.1535, 0.7057, 0.7294], ["O", 0.6746, 0.3441, 0.9589], ["O", 0.377, 0.5238, 0.8164], ["Y", 0.8669, 0.3228, 0.8558], ["O", 0.8344, 0.6693, 0.8065], ["O", 0.8143, 0.1792, 0.6461], ["Al", 0.6328, 0.2087, 0.7942], ["O", 0.043, 0.7617, 0.6974], ["Y", 0.6556, 0.2031, 0.9231], ["Y", 0.8077, 0.0709, 0.7279], ["O", 0.1227, 0.7767, 0.9056], ["O", 0.4993, 0.0833, 0.8159], ["O", 0.3693, 0.8466, 0.7727], ["O", 0.6093, 0.3072, 0.7677], ["O", 0.0001, 0.4548, 0.9626], ["O", 0.3481, 0.3741, 0.9084], ["Y", 0.6084, 0.5031, 0.6717], ["O", 0.6857, 0.842, 0.9631], ["O", 0.6762, 0.8422, 0.6496], ["O", 0.1457, 0.0285, 0.6918]]}, "structure_after_r2scan": {"lattice_angstrom": [[9.567, 5.524, 0.0], [-9.567, 5.524, 0.0], [0.0, 0.0, 46.322]], "sites_fractional": [["Ga", 0.0006, 0.4983, 0.6029], ["Ga", 0.1571, 0.8268, 0.6048], ["Ga", 0.9985, 0.0078, 0.6042], ["Ga", 0.1642, 0.3325, 0.6047], ["Ga", 0.3327, 0.6664, 0.6063], ["Ga", 0.3337, 0.1604, 0.6055], ["Ga", 0.4863, 0.4869, 0.607], ["Ga", 0.6694, 0.8338, 0.6095], ["Ga", 0.4944, 0.9951, 0.6081], ["Ga", 0.6657, 0.3379, 0.6039], ["Ga", 0.8291, 0.6658, 0.6079], ["Ga", 0.825, 0.1655, 0.6049], ["N", 0.1681, 0.6663, 0.5909], ["N", 0.3288, 0.9912, 0.5917], ["N", 0.1695, 0.1696, 0.5917], ["N", 0.3281, 0.4988, 0.5919], ["N", 0.5016, 0.8321, 0.5939], ["N", 0.4956, 0.3288, 0.5907], ["N", 0.659, 0.6604, 0.5944], ["N", 0.8275, 0.9995, 0.5917], ["N", 0.659, 0.1645, 0.5923], ["N", 0.8362, 0.5054, 0.5915], ["N", 0.9921, 0.8353, 0.5925], ["N", 0.9963, 0.3277, 0.591], ["Ga", 0.1679, 0.6673, 0.5493], ["Ga", 0.3334, 0.9988, 0.5499], ["Ga", 0.1677, 0.1674, 0.5495], ["Ga", 0.333, 0.5002, 0.5498], ["Ga", 0.5009, 0.8336, 0.5509], ["Ga", 0.4991, 0.3329, 0.5494], ["Ga", 0.6655, 0.666, 0.5512], ["Ga", 0.8316, 0.9993, 0.5498], ["Ga", 0.6649, 0.1658, 0.55], ["Ga", 0.8338, 0.5016, 0.5495], ["Ga", 0.9984, 0.8332, 0.55], ["Ga", 0.9996, 0.3322, 0.5491], ["N", 0.0, 0.5, 0.5358], ["N", 0.1667, 0.8333, 0.5358], ["N", 0.0, 0.0, 0.5358], ["N", 0.1667, 0.3333, 0.5358], ["N", 0.3333, 0.6667, 0.5358], ["N", 0.3333, 0.1667, 0.5358], ["N", 0.5, 0.5, 0.5358], ["N", 0.6667, 0.8333, 0.5358], ["N", 0.5, 0.0, 0.5358], ["N", 0.6667, 0.3333, 0.5358], ["N", 0.8333, 0.6667, 0.5358], ["N", 0.8333, 0.1667, 0.5358], ["Ga", 0.0, 0.5, 0.4936], ["Ga", 0.1667, 0.8333, 0.4936], ["Ga", 0.0, 0.0, 0.4936], ["Ga", 0.1667, 0.3333, 0.4936], ["Ga", 0.3333, 0.6667, 0.4936], ["Ga", 0.3333, 0.1667, 0.4936], ["Ga", 0.5, 0.5, 0.4936], ["Ga", 0.6667, 0.8333, 0.4936], ["Ga", 0.5, 0.0, 0.4936], ["Ga", 0.6667, 0.3333, 0.4936], ["Ga", 0.8333, 0.6667, 0.4936], ["Ga", 0.8333, 0.1667, 0.4936], ["N", 0.1667, 0.6667, 0.4797], ["N", 0.3333, 1.0, 0.4797], ["N", 0.1667, 0.1667, 0.4797], ["N", 0.3333, 0.5, 0.4797], ["N", 0.5, 0.8333, 0.4797], ["N", 0.5, 0.3333, 0.4797], ["N", 0.6667, 0.6667, 0.4797], ["N", 0.8333, 1.0, 0.4797], ["N", 0.6667, 0.1667, 0.4797], ["N", 0.8333, 0.5, 0.4797], ["N", 0.0, 0.8333, 0.4797], ["N", 1.0, 0.3333, 0.4797], ["Ga", 0.1667, 0.6667, 0.4375], ["Ga", 0.3333, 1.0, 0.4375], ["Ga", 0.1667, 0.1667, 0.4375], ["Ga", 0.3333, 0.5, 0.4375], ["Ga", 0.5, 0.8333, 0.4375], ["Ga", 0.5, 0.3333, 0.4375], ["Ga", 0.6667, 0.6667, 0.4375], ["Ga", 0.8333, 1.0, 0.4375], ["Ga", 0.6667, 0.1667, 0.4375], ["Ga", 0.8333, 0.5, 0.4375], ["Ga", 0.0, 0.8333, 0.4375], ["Ga", 1.0, 0.3333, 0.4375], ["N", 0.0, 0.5, 0.4237], ["N", 0.1667, 0.8333, 0.4237], ["N", 0.0, 0.0, 0.4237], ["N", 0.1667, 0.3333, 0.4237], ["N", 0.3333, 0.6667, 0.4237], ["N", 0.3333, 0.1667, 0.4237], ["N", 0.5, 0.5, 0.4237], ["N", 0.6667, 0.8333, 0.4237], ["N", 0.5, 0.0, 0.4237], ["N", 0.6667, 0.3333, 0.4237], ["N", 0.8333, 0.6667, 0.4237], ["N", 0.8333, 0.1667, 0.4237], ["Ga", 0.0, 0.5, 0.3814], ["Ga", 0.1667, 0.8333, 0.3814], ["Ga", 0.0, 0.0, 0.3814], ["Ga", 0.1667, 0.3333, 0.3814], ["Ga", 0.3333, 0.6667, 0.3814], ["Ga", 0.3333, 0.1667, 0.3814], ["Ga", 0.5, 0.5, 0.3814], ["Ga", 0.6667, 0.8333, 0.3814], ["Ga", 0.5, 0.0, 0.3814], ["Ga", 0.6667, 0.3333, 0.3814], ["Ga", 0.8333, 0.6667, 0.3814], ["Ga", 0.8333, 0.1667, 0.3814], ["N", 0.1667, 0.6667, 0.3676], ["N", 0.3333, 1.0, 0.3676], ["N", 0.1667, 0.1667, 0.3676], ["N", 0.3333, 0.5, 0.3676], ["N", 0.5, 0.8333, 0.3676], ["N", 0.5, 0.3333, 0.3676], ["N", 0.6667, 0.6667, 0.3676], ["N", 0.8333, 1.0, 0.3676], ["N", 0.6667, 0.1667, 0.3676], ["N", 0.8333, 0.5, 0.3676], ["N", 0.0, 0.8333, 0.3676], ["N", 1.0, 0.3333, 0.3676], ["H", 0.3333, 1.0, 0.3456], ["H", 0.1667, 0.1667, 0.3456], ["H", 0.3333, 0.5, 0.3456], ["H", 0.5, 0.8333, 0.3456], ["H", 0.6667, 0.6667, 0.3456], ["H", 0.6667, 0.1667, 0.3456], ["H", 0.8333, 0.5, 0.3456], ["H", 0.0, 0.8333, 0.3456], ["H", 1.0, 0.3333, 0.3456], ["Ga", 0.9969, 0.4912, 0.0013], ["Ga", 0.1764, 0.8466, 0.0016], ["Ga", 0.0054, 0.0026, 0.9987], ["Ga", 0.1708, 0.3355, 0.0007], ["Ga", 0.3349, 0.6707, 0.9972], ["Ga", 0.3393, 0.1757, 1.0], ["Ga", 0.505, 0.5049, 1.0], ["Ga", 0.6733, 0.8329, 0.0016], ["Ga", 0.5091, 0.0058, 0.997], ["Ga", 0.671, 0.339, 0.999], ["Ga", 0.8524, 0.67, 0.9995], ["Ga", 0.8372, 0.1652, 0.0015], ["N", 0.1663, 0.6682, 0.0122], ["N", 0.3467, 0.0113, 0.0134], ["N", 0.1693, 0.1686, 0.0139], ["N", 0.337, 0.5056, 0.013], ["N", 0.5035, 0.8355, 0.0125], ["N", 0.5048, 0.339, 0.014], ["N", 0.6771, 0.6664, 0.0129], ["N", 0.8387, 0.0003, 0.0146], ["N", 0.6724, 0.1711, 0.0128], ["N", 0.8372, 0.4988, 0.0149], ["N", 0.0076, 0.8408, 0.0145], ["N", 0.0043, 0.3308, 0.015], ["Ga", 0.1667, 0.6667, 0.0553], ["Ga", 0.3363, 0.0025, 0.0557], ["Ga", 0.1665, 0.1664, 0.0559], ["Ga", 0.3339, 0.5013, 0.0556], ["Ga", 0.4998, 0.8339, 0.0552], ["Ga", 0.5008, 0.334, 0.0559], ["Ga", 0.6683, 0.6661, 0.0556], ["Ga", 0.8347, 0.0002, 0.0563], ["Ga", 0.6667, 0.1672, 0.0554], ["Ga", 0.8332, 0.4995, 0.0563], ["Ga", 0.0003, 0.8344, 0.0562], ["Ga", 0.0006, 0.3329, 0.0567], ["N", 0.0, 0.5, 0.0699], ["N", 0.1667, 0.8333, 0.0699], ["N", 0.0, 0.0, 0.0699], ["N", 0.1667, 0.3333, 0.0699], ["N", 0.3333, 0.6667, 0.0699], ["N", 0.3333, 0.1667, 0.0699], ["N", 0.5, 0.5, 0.0699], ["N", 0.6667, 0.8333, 0.0699], ["N", 0.5, 0.0, 0.0699], ["N", 0.6667, 0.3333, 0.0699], ["N", 0.8333, 0.6667, 0.0699], ["N", 0.8333, 0.1667, 0.0699], ["Ga", 0.0, 0.5, 0.1121], ["Ga", 0.1667, 0.8333, 0.1121], ["Ga", 0.0, 0.0, 0.1121], ["Ga", 0.1667, 0.3333, 0.1121], ["Ga", 0.3333, 0.6667, 0.1121], ["Ga", 0.3333, 0.1667, 0.1121], ["Ga", 0.5, 0.5, 0.1121], ["Ga", 0.6667, 0.8333, 0.1121], ["Ga", 0.5, 0.0, 0.1121], ["Ga", 0.6667, 0.3333, 0.1121], ["Ga", 0.8333, 0.6667, 0.1121], ["Ga", 0.8333, 0.1667, 0.1121], ["N", 0.1667, 0.6667, 0.126], ["N", 0.3333, 1.0, 0.126], ["N", 0.1667, 0.1667, 0.126], ["N", 0.3333, 0.5, 0.126], ["N", 0.5, 0.8333, 0.126], ["N", 0.5, 0.3333, 0.126], ["N", 0.6667, 0.6667, 0.126], ["N", 0.8333, 1.0, 0.126], ["N", 0.6667, 0.1667, 0.126], ["N", 0.8333, 0.5, 0.126], ["N", 0.0, 0.8333, 0.126], ["N", 1.0, 0.3333, 0.126], ["Ga", 0.1667, 0.6667, 0.1682], ["Ga", 0.3333, 1.0, 0.1682], ["Ga", 0.1667, 0.1667, 0.1682], ["Ga", 0.3333, 0.5, 0.1682], ["Ga", 0.5, 0.8333, 0.1682], ["Ga", 0.5, 0.3333, 0.1682], ["Ga", 0.6667, 0.6667, 0.1682], ["Ga", 0.8333, 1.0, 0.1682], ["Ga", 0.6667, 0.1667, 0.1682], ["Ga", 0.8333, 0.5, 0.1682], ["Ga", 0.0, 0.8333, 0.1682], ["Ga", 1.0, 0.3333, 0.1682], ["N", 0.0, 0.5, 0.182], ["N", 0.1667, 0.8333, 0.182], ["N", 0.0, 0.0, 0.182], ["N", 0.1667, 0.3333, 0.182], ["N", 0.3333, 0.6667, 0.182], ["N", 0.3333, 0.1667, 0.182], ["N", 0.5, 0.5, 0.182], ["N", 0.6667, 0.8333, 0.182], ["N", 0.5, 0.0, 0.182], ["N", 0.6667, 0.3333, 0.182], ["N", 0.8333, 0.6667, 0.182], ["N", 0.8333, 0.1667, 0.182], ["Ga", 0.0, 0.5, 0.2243], ["Ga", 0.1667, 0.8333, 0.2243], ["Ga", 0.0, 0.0, 0.2243], ["Ga", 0.1667, 0.3333, 0.2243], ["Ga", 0.3333, 0.6667, 0.2243], ["Ga", 0.3333, 0.1667, 0.2243], ["Ga", 0.5, 0.5, 0.2243], ["Ga", 0.6667, 0.8333, 0.2243], ["Ga", 0.5, 0.0, 0.2243], ["Ga", 0.6667, 0.3333, 0.2243], ["Ga", 0.8333, 0.6667, 0.2243], ["Ga", 0.8333, 0.1667, 0.2243], ["N", 0.1667, 0.6667, 0.2381], ["N", 0.3333, 1.0, 0.2381], ["N", 0.1667, 0.1667, 0.2381], ["N", 0.3333, 0.5, 0.2381], ["N", 0.5, 0.8333, 0.2381], ["N", 0.5, 0.3333, 0.2381], ["N", 0.6667, 0.6667, 0.2381], ["N", 0.8333, 1.0, 0.2381], ["N", 0.6667, 0.1667, 0.2381], ["N", 0.8333, 0.5, 0.2381], ["N", 0.0, 0.8333, 0.2381], ["N", 1.0, 0.3333, 0.2381], ["H", 0.3333, 1.0, 0.2601], ["H", 0.1667, 0.1667, 0.2601], ["H", 0.3333, 0.5, 0.2601], ["H", 0.5, 0.8333, 0.2601], ["H", 0.6667, 0.6667, 0.2601], ["H", 0.6667, 0.1667, 0.2601], ["H", 0.8333, 0.5, 0.2601], ["H", 0.0, 0.8333, 0.2601], ["H", 1.0, 0.3333, 0.2601], ["O", 0.4928, 0.9896, 0.6487], ["Y", 0.9626, 0.5972, 0.6725], ["O", 0.2201, 0.5361, 0.873], ["O", 0.7634, 0.9743, 0.9132], ["O", 0.1429, 0.3538, 0.7823], ["O", 0.0367, 0.2717, 0.8381], ["O", 0.8112, 0.7128, 0.9009], ["O", 0.6792, 0.3646, 0.6426], ["O", 0.126, 0.5183, 0.6954], ["O", 0.7791, 0.4601, 0.6983], ["O", 0.0559, 0.8224, 0.7724], ["O", 0.499, 0.8196, 0.8882], ["O", 0.9133, 0.483, 0.8636], ["Y", 0.1466, 0.3198, 0.8815], ["Y", 0.0995, 0.9884, 0.7362], ["Y", 0.7761, 0.8986, 0.87], ["O", 0.2375, 0.2417, 0.7262], ["O", 0.86, 0.8676, 0.7178], ["Y", 0.9232, 0.2034, 0.7928], ["O", 0.3215, 0.0433, 0.7497], ["O", 0.1738, 0.3434, 0.9591], ["Y", 0.7026, 0.5579, 0.9374], ["O", 0.2413, 0.2018, 0.8582], ["O", 0.8681, 0.1584, 0.9615], ["Y", 0.9166, 0.8751, 0.6729], ["Y", 0.6005, 0.5508, 0.8032], ["Y", 0.8001, 0.3668, 0.7375], ["Y", 0.4764, 0.9759, 0.8599], ["O", 0.8241, 0.666, 0.6494], ["O", 0.9791, 0.2909, 0.9088], ["O", 0.4788, 0.2738, 0.6935], ["Y", 0.2703, 0.924, 0.7987], ["Al", 0.981, 0.6451, 0.7856], ["O", 0.6842, 0.0662, 0.7737], ["Al", 0.1344, 0.0099, 0.8515], ["O", 0.283, 0.5737, 0.7458], ["O", 0.6064, 0.8716, 0.7235], ["Y", 0.2611, 0.5879, 0.7913], ["O", 0.1202, 0.6678, 0.8088], ["Y", 0.2725, 0.2365, 0.6738], ["O", 0.0005, 0.0025, 0.958], ["Y", 0.225, 0.2723, 0.8147], ["O", 0.5653, 0.4003, 0.8395], ["Al", 0.3371, 0.3616, 0.9456], ["O", 0.4027, 0.103, 0.9087], ["O", 0.1155, 0.791, 0.6433], ["Y", 0.5785, 0.8839, 0.8016], ["Y", 0.4988, 0.9946, 0.7388], ["O", 0.3272, 0.2082, 0.9608], ["Y", 0.1361, 0.3643, 0.7325], ["O", 0.5481, 0.492, 0.758], ["Y", 0.4516, 0.2744, 0.8772], ["Y", 0.5123, 0.7864, 0.6779], ["O", 0.9216, 0.2692, 0.7477], ["Y", 0.1208, 0.6649, 0.8574], ["O", 0.6347, 0.1751, 0.8788], ["O", 0.9526, 0.0389, 0.7681], ["O", 0.2576, 0.9366, 0.8505], ["O", 0.8977, 0.6581, 0.9616], ["Al", 0.1703, 0.504, 0.6596], ["O", 0.3928, 0.7692, 0.8311], ["O", 0.0773, 0.9815, 0.8922], ["O", 0.9892, 0.5519, 0.756], ["Y", 0.2675, 0.9327, 0.672], ["Y", 0.5276, 0.8387, 0.9346], ["O", 0.7086, 0.0082, 0.8386], ["Al", 0.9714, 0.1852, 0.6591], ["O", 0.3702, 0.8577, 0.7029], ["O", 0.4362, 0.4274, 0.6445], ["O", 0.1427, 0.3339, 0.6483], ["O", 0.9769, 0.7559, 0.8545], ["O", 0.0266, 0.4939, 0.6417], ["Y", 0.6452, 0.7033, 0.7363], ["O", 0.7951, 0.2878, 0.8115], ["O", 0.3271, 0.6469, 0.6472], ["Y", 0.4417, 0.2806, 0.7394], ["O", 0.4934, 0.5059, 0.9593], ["Y", 0.4333, 0.6383, 0.8586], ["O", 0.6415, 0.4154, 0.9017], ["O", 0.6838, 0.1537, 0.7124], ["O", 0.9573, 0.9796, 0.8419], ["O", 0.5401, 0.019, 0.957], ["Y", 0.6453, 0.1934, 0.6689], ["Al", 0.0056, 0.3143, 0.9456], ["Y", 0.1125, 0.6694, 0.9449], ["O", 0.5564, 0.6242, 0.6948], ["O", 0.6808, 0.7716, 0.7848], ["Al", 0.8441, 0.9944, 0.9462], ["O", 0.1951, 0.8744, 0.9625], ["Al", 0.9878, 0.799, 0.8911], ["O", 0.3192, 0.1199, 0.6437], ["Y", 0.7643, 0.5576, 0.8609], ["O", 0.1714, 0.0507, 0.81], ["O", 0.9976, 0.054, 0.6431], ["Y", 0.917, 0.8726, 0.8007], ["Y", 0.2057, 0.025, 0.932], ["O", 0.6543, 0.6949, 0.8475], ["O", 0.3274, 0.692, 0.9574], ["O", 0.9817, 0.1723, 0.6958], ["Y", 0.192, 0.6972, 0.7296], ["O", 0.6692, 0.3583, 0.9598], ["O", 0.3805, 0.5064, 0.817], ["Y", 0.8371, 0.2667, 0.8571], ["O", 0.8296, 0.6251, 0.8027], ["O", 0.8241, 0.183, 0.6453], ["Al", 0.6385, 0.1833, 0.7939], ["O", 0.0746, 0.7668, 0.7022], ["Y", 0.614, 0.2022, 0.926], ["Y", 0.8197, 0.0543, 0.729], ["O", 0.1039, 0.7468, 0.9042], ["O", 0.4961, 0.0582, 0.8134], ["O", 0.3741, 0.8236, 0.7715], ["O", 0.6061, 0.2582, 0.7639], ["O", 0.9981, 0.4549, 0.9616], ["O", 0.3342, 0.3545, 0.9081], ["Y", 0.6169, 0.4881, 0.6719], ["O", 0.6961, 0.8437, 0.962], ["O", 0.693, 0.8465, 0.6494], ["O", 0.1401, 0.0197, 0.6893]]}, "definitions": "The barrier for holes is the channel's valence edge less the insulator's, and that for electrons is the insulator's conduction edge less the channel's. By our own rule, the glass's valence edge passes over one filled level for every 20 anions, which in oxides usually puts it 0.2 to 0.7 eV under the highest, and with nitrogen can put it further. Its conduction edge passes over up to as many empty levels that are spread over fewer than ten atoms.", "run_times": ["r²SCAN and HSE06 on the channel's crystal (4 atoms): 11 s on 16 vCPUs (Intel Xeon).", "melt, quench and vibrations of the glass with PET-MAD, 6 runs (100 atoms): 1,628 to 1,835 s each on 4 vCPUs (AMD EPYC, Intel Xeon).", "r²SCAN relaxation of the glass in the DFT code, 6 runs (100 atoms): 88 to 340 s each on 16 vCPUs (AMD EPYC, Intel Xeon).", "levels of the glass in the DFT code, once with HSE06 and twice with dielectric-dependent PBE0, 6 runs (100 atoms): 212 to 380 s each on 16 vCPUs (AMD EPYC, Intel Xeon).", "melt and quench of the insulator on the channel with PET-MAD, 10 runs (287 atoms): 1,288 to 1,955 s each on 16 vCPUs (AMD EPYC).", "r²SCAN relaxation of the stack in the DFT code, 10 runs (377 atoms): 424 to 1,446 s each on 16 vCPUs (AMD EPYC, Intel Xeon)."]}